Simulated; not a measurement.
{"formula": "Ba4AgAuO6", "space_group": "Cmcm", "property": "point defect", "of": {"defect": "Ba on Au's site"}, "method": {"name": "r²SCAN supercell at one k-point, searched from several starting structures in PBEsol, relaxed in VASP, given its energies by single points in our DFT code, corrected for its size, and set against HSE06's band edges", "program": "VASP 6.6.1 for the supercells' structures, with our DFT code for their energies, our DFT code for the band edges and the permittivity, and pydefect 0.10.1 for the correction", "known_error": "This sort of defect wasn't checked systematically, but donors' levels deeper than 0.1 eV were 0.4 eV from measured ones on average, and anion vacancies' 0.6 eV; formation energies were 0.5 eV off for Schottky and Frenkel pairs, nearly all in halides, and a like calculation of neutral oxygen vacancies was 0.8 eV off. All those tests but the oxygen vacancies' had VASP's energies for the supercells, and not our DFT code's. The cells weren't relaxed again in our DFT code, which would usually change the energies only slightly. A capture's relaxation and emission peak are more sensitive to that."}, "notes": ["Charges from +3 to −1 were calculated, in a supercell of 72 atoms whose images lie 10.9 Å apart. There, at one mean-value k-point, away from Γ, VASP relaxed 15 defect structures with PBEsol, and then, with r²SCAN, the best at each charge that the defect held. A relaxation stops, often at its first step in the second functional, once it is predicted to gain under 4 meV more in the first or 8 meV in the second, and that gain is counted. One that runs out of steps may have up to 50 meV left. The size correction (after Kumagai and Oba) uses a static permittivity of 12 to 20 by axis.", "Each charge's spin was chosen at a k-point that splits degenerate levels, and in PBEsol unless another came close there, so a higher one may be the true one. This Ba has no valence electron left to give once the defect's charge is −1, so at +1 the further holes are on the host's atoms. Only the nearest neighbours are listed, so longer bonds may be left out. HSE06 often makes so wide a gap too narrow, by a few tenths of an eV or, in the widest, by over 2 eV, so levels may lie further from one edge or both than is given, and one just inside the true gap may be missed. The edges' error also passes into the formation energies of charged states, and of those with a shallow or localised carrier.", "The remaining notes are on the crystal's structure and ground state.", "r²SCAN puts Cu's and Ag's filled d levels too high, so such a compound's gap is typically 0.8 to 1.5 eV too narrow, and can close."], "caution": "Some of these results are doubtful; see the notes after them.", "structure": {"cell": {"a": 13.258, "b": 5.807, "c": 11.431}, "sites": [["Ag", "4c", 0, 0.4052, 0.25], ["Ba", "8e", 0.3536, 0, 0], ["Ba", "8g", 0.1457, 0.9338, 0.25], ["Au", "4a", 0, 0, 0], ["O", "8e", 0.1538, 0, 0], ["O", "8f", 0, 0.27, 0.6089], ["O", "8g", 0.1598, 0.4022, 0.25]], "relaxed_in": "r²SCAN", "starting_structure": "a measured one from the Crystallography Open Database"}, "values": {"host_band_gap_eV": 3.06, "stable_charges": [0, -1], "further_charges_may_be_stable": true, "transition_levels": [{"charges": "0/-1", "above_valence_band_eV": 1.06, "below_conduction_band_eV": 2.0}], "formation_energy_with_fermi_level_at_valence_band_top_eV": {"0": 2.71, "-1": 3.77}, "formation_energy_with_fermi_level_in_mid_gap_eV": 2.24, "growth_for_these_energies": {"favours_the_defect": "most", "chemical_potentials_from_elements_at_0_K_eV": {"Ba": -4.29, "Au": -0.57}, "in_equilibrium_with": ["solid Ba₂AgO₃ (structure by analogy)", "solid BaO from the Materials Project"]}, "opposite_growth": {"chemical_potentials_from_elements_at_0_K_eV": {"Ba": -4.59, "Au": -0.12}, "in_equilibrium_with": ["O₂ gas at 1000 K and 1 bar", "solid Ag₄Au₃ from Alexandria", "solid Ba₂AuO₃ (structure by analogy)"], "adds_to_formation_energy_eV": 0.75}, "unpaired_electrons": {"0": 1, "-1": 0}, "capture_of_a_carrier": {"charge_before": 0, "captures": "electron", "zero_phonon_line_eV": 2.0, "relaxation_energy_eV": 0.46, "mean_phonon_energy_meV": 35, "huang_rhys_factor": null, "classical_barrier_to_nonradiative_capture_eV": null, "emission_peak_if_radiative_eV": 1.54, "emission_width_at_300_K_eV": 0.39}}, "ground_state": {"method": "r²SCAN", "program": "our DFT code", "energy_above_hull_meV_per_atom": 0, "magnetic_order": "none"}, "notes_on_the_results": {"notes": ["Aligned by the mean electrostatic potential, HSE06's valence-band top lies 0.54 eV below r²SCAN's, and its conduction-band bottom 0.34 eV above r²SCAN's, whose gap is 2.18 eV with the supercell's settings. These values leave out spin–orbit coupling, which hardly changes the ground state's gap. Unless it is said below, a deep level stays put while those edges move, so its depth changes by that edge's shift.", "The formation energies and levels are from single points in our DFT code with r²SCAN, at the same k-point, on the structures that VASP relaxed: the perfect cell's and the defect's at charges of +1, 0 and −1, and also as the trapped hole distorts it. The elements' energies are our DFT code's too, as the chemical potentials are. The structures, the spins, the orbitals that decide which states count and the relaxation that follows a capture are VASP's. So are r²SCAN's own gap and band edges above, and the energy by which the perfect crystal traps a carrier, which therefore compares only roughly with the energies here.", "It isn't clear whether one of its orbitals shifts with a band edge from r²SCAN to HSE06, which leaves its donor level (between 2.75 and 3.06 eV below the conduction-band bottom) unsettled.", "At a charge of −1, it has 4 O at 2.39 to 2.51 Å, where Au had 4 O at 2.00 to 2.04 Å, and lies 0.8 Å off the site. At a charge of 0, with one unpaired electron and 74% of the atoms' spin on two O and two Ag, it has 4 O at 2.39 to 2.47 Å, where Au had 4 O at 2.00 to 2.04 Å, and lies 0.6 Å off the site. At a charge of +1, it has 4 O at 2.35 to 2.45 Å, where Au had 4 O at 2.00 to 2.04 Å.", "At a charge of 0 the defect can capture an electron from the conduction-band bottom, which frees 2.00 eV. The atoms then move, by 3.0 amu^½ Å in mass-weighted distance, and give 0.46 eV to phonons, so the emission peaks at 1.54 eV. Of that relaxation, 0.18 eV is the correction for the cell's size, mostly for the ions' polarisation beyond it. The motion and its forces are only those within the cell. By the forces that set off that motion, the phonons' mean energy is 35 meV. That makes the band 0.30 eV wide at half its height in the cold, and 0.39 eV at 300 K. The classical barrier to capture and the Huang–Rhys factor are too sensitive to the small forces that were left on the initial structure to be given. Any error in HSE06's gap passes into these energies. Stiff modes rule the phonons' mean energy, so a Huang–Rhys factor made from it would be a lower bound. The electron is taken from its band's edge, though by this method it first traps itself in this crystal, by 0.78 eV, which would lower the zero-phonon line by as much. In our tests in GaN, this method's emission peaks were 0.15 to 0.9 eV too low.", "The spin isn't settled, since with two unpaired electrons the charge of +1 lies only about 0.05 eV higher than with none.", "The energy at a charge of +1 turns on whether one of its orbitals shifts with a band edge from r²SCAN to HSE06, so neither that nor its levels are settled. Whether a charge more positive than 0 is stable isn't known, since that turns on an energy that this method can't give.", "These numbers aren't settled, and are only for information. With the Fermi level at the valence-band top, the formation energy came out at 2.39 eV at a charge of +1. Counted from the valence-band top, the runs put the level (+1/0) at 0.32 eV.", "O₂ is taken as no richer than at 1000 K and 1 bar, and all else is at 0 K. The supercell's shape and volume were held, and the strain around this Ba reaches its images, so the formation energies may be too high or too low."]}, "run_times": {"this_property": ["Our DFT code, r²SCAN single point (24 atoms, 24 k-points): 23 s on 4 vCPUs (AMD EPYC).", "Our DFT code, HSE06 single point with band energies (24 atoms, 24 k-points, bands at 5 k-points): 4.9 min on 16 vCPUs (AMD EPYC).", "Our DFT code, r²SCAN single point with band energies (24 atoms, 75 k-points, bands at 4 k-points): 11 s on 16 vCPUs (AMD EPYC).", "Our DFT code, r²SCAN DFPT Γ-point phonons, permittivity and Born charges with their ground state (24 atoms, 40 k-points, further k-points of its own for the field's response): 8.4 min on 16 vCPUs (Intel Xeon).", "pydefect, finite-size charge corrections, 24 runs: 2 to 5 s each on 4 vCPUs (AMD EPYC), summing to 76 s.", "Our DFT code, r²SCAN single point, 5 runs (72 atoms, 1 k-point): from 29 s to 4.5 min (spin-polarised) on 4 vCPUs (Intel Xeon), summing to 8.2 min.", "Our DFT code, r²SCAN single point with band energies (24 atoms, 75 k-points, bands at 13 k-points): 87 s on 4 vCPUs (Intel Xeon).", "Its runs, timed or not, include those on the perfect crystal, and any on an element, but not those behind its hull of competing phases."]}}